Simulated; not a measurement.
{"formula": "AgBO2", "space_group": "Cc", "property": "point defect", "of": {"defect": "Fe on Ag's site"}, "method": {"name": "r²SCAN supercell at one k-point, searched from several starting structures in PBEsol, corrected for its size, and set against HSE06's band edges", "program": "VASP 6.6.1, with our DFT code for the band edges and the permittivity, and pydefect 0.10.1 for the correction", "known_error": "Twenty-nine levels of Ti to Cu, nearly all in tetrahedral semiconductors, were 0.2 eV from measured ones on average, but both in gaps of over 3.5 eV were 0.8 too high; formation energies were 0.5 eV off for Schottky and Frenkel pairs, nearly all in halides, and a like calculation of neutral oxygen vacancies was 0.8 eV off."}, "notes": ["Charges from +3 to −3 were calculated, in a supercell of 72 atoms whose images lie 10.4 Å apart. There, at one mean-value k-point, away from Γ, VASP relaxed 39 defect structures with PBEsol, and then, with r²SCAN, the best at each charge that the defect held. A relaxation stops, often at its first step in the second functional, once it is predicted to gain under 4 meV more in the first or 8 meV in the second, and that gain is counted. One that runs out of steps may have up to 50 meV left. The size correction (after Kumagai and Oba) uses a static permittivity of 4.4 to 7.5 by axis.", "Only the nearest neighbours are listed, so longer bonds may be left out.", "The remaining notes are on the crystal's structure and ground state.", "r²SCAN puts Cu's and Ag's filled d levels too high, so such a compound's gap is typically 0.8 to 1.5 eV too narrow, and can close."], "caution": "Some of these results are doubtful; see the notes after them.", "values": {"stable_charges": null, "transition_levels": null, "formation_energy_with_fermi_level_at_valence_band_top_eV": null, "formation_energy_with_fermi_level_in_mid_gap_eV": null}, "structure": {"cell": {"a": 4.263, "b": 12.31, "c": 4.413, "beta": 99.51}, "sites": [["Ag", "4a", 0, 0.2405, 0], ["B", "4a", 0.1445, 0.0493, 0.6115], ["O", "4a", 0.0832, 0.0366, 0.2938], ["O", "4a", 0.2612, 0.1445, 0.7315]], "relaxed_in": "r²SCAN", "starting_structure": "a calculated one from the Open Quantum Materials Database"}, "ground_state": {"method": "r²SCAN", "program": "our DFT code", "energy_above_hull_meV_per_atom": 63, "magnetic_order": "none"}, "notes_on_the_results": {"notes": ["The band edges are HSE06's, by our DFT code, 2.8 eV apart. Aligned by the mean electrostatic potential, HSE06's valence-band top lies 0.68 eV below r²SCAN's, and its conduction-band bottom 0.42 eV above r²SCAN's, whose gap is 1.68 eV with the supercell's settings. Unless it is said below, a deep level stays put while those edges move, so its depth changes by that edge's shift.", "The defect's levels aren't settled, since at a charge of −2 and −3 the whole cell rearranged. Started from the same rearrangement, the perfect supercell gains nothing that matters in PBEsol, so the rearrangement is the defect's own, and reaches too far for this cell.", "The study goes on without counting those runs of the defect, so none of the numbers below is settled. That leaves no calculated state at a charge of −2 and −3, though one there may be stable. It may lie far lower, so any formation energy below may be far too high, and any charge beyond those that were calculated is a guess. As the Fermi level rises through the gap, the defect's charge goes from +1 to 0, then −1. (+1/0) lies 1.41 eV above the valence-band top and 1.36 eV below the conduction-band bottom. (0/−1) lies 2.02 eV above the valence-band top and 0.76 eV below the conduction-band bottom. A missing state could only deepen the donor level.", "At a charge of +1, with four unpaired electrons and 92% of the atoms' spin on one Fe, it has 3 O at 1.88 to 2.18 Å, where Ag had 2 O at 2.11 Å, and lies 0.5 Å off the site. At a charge of 0, with three unpaired electrons and 93% of the atoms' spin on one Fe, it has 2 O at 1.84 Å, where Ag had 2 O at 2.11 Å. At a charge of −1, with four unpaired electrons and 91% of the atoms' spin on one Fe, it has 2 O at 1.88 to 1.94 Å, where Ag had 2 O at 2.11 Å, and lies 0.3 Å off the site, and 2 O atoms have moved 1.1 to 1.4 Å off their sites.", "Formation energy, not settled: 3.59 eV with the Fermi level in mid-gap (2.20 eV at the valence-band top and 2.86 eV at the conduction-band bottom), with chemical potentials, counted from the elements at 0 K, of −3.72 eV for Fe and −0.06 eV for Ag, in equilibrium with solid Ag₃B₅O₉ from the Materials Project, solid Ag₃BO₃ from the Materials Project, solid Ag₃O from the Materials Project and solid AgFeO₂ from the Materials Project. By these energies the crystal can't form from O₂ at 1000 K and 1 bar (−1.10 eV for O), so, of the growths that its competing phases allow, the one that needs the least of that gas is taken, whether or not it is the best. These energies put the crystal 63 meV per atom above its competing phases of other formulas, so it is taken as level with them, which narrows the chemical potentials' range or fixes them.", "At a charge of 0 the defect can capture a hole from the valence-band top, which frees 1.41 eV. Its luminescence isn't settled, since its levels aren't, so these numbers are only for information. The atoms then move, by 9.4 amu^½ Å in mass-weighted distance, and give 0.83 eV to phonons, so the emission peaks at 0.58 eV. Of that relaxation, 0.23 eV is the correction for the cell's size, mostly for the ions' polarisation beyond it. The motion and its forces are only those within the cell. By the forces that set off that motion, the phonons' mean energy is 43 meV, and so the Huang–Rhys factor is 19. That makes the band 0.44 eV wide at half its height in the cold, and 0.54 eV at 300 K. The two states' parabolas cross 0.10 eV up, which is the classical barrier to capture without light. Any error in HSE06's gap passes into these energies.", "At a charge of 0, −1, −2 and −3 at least one starting structure didn't settle, or rearranged the whole cell, and is left out. Where Fe has a partly filled d or f shell, its levels are less sure, since r²SCAN misplaces such a shell.", "These further numbers aren't settled. States at a charge of −2 and −3 aren't counted, since the whole cell rearranged. If they are counted, then by r²SCAN's own states, at +3, +1, 0, −1, −2 and −3, the uncounted state at a charge of −2 misses being stable by 0.75 eV, and the uncounted state at a charge of −3 misses being stable by 1.81 eV.", "The remaining notes are on the crystal's structure and ground state.", "Another structure of this formula, one from the Materials Project in space group Pbcn, lies 63 meV per atom below the crystal."]}, "run_times": {"this_property": ["Our DFT code, r²SCAN single point (8 atoms, 80 k-points): 17 s on 4 vCPUs (AMD EPYC 7R43).", "Our DFT code, HSE06 single point (8 atoms, 80 k-points): 35 s on 16 vCPUs (AMD EPYC).", "Our DFT code, r²SCAN single point with band energies (8 atoms, 240 k-points, bands at 4 k-points): 17 s on 4 vCPUs (AMD EPYC).", "Our DFT code, r²SCAN DFPT Γ-point phonons, permittivity and Born charges with their ground state (8 atoms, 135 k-points, further k-points of its own for the field's response): 34 s on 16 vCPUs (AMD EPYC).", "pydefect, finite-size charge corrections, 41 runs: 1 to 4 s each on 4 vCPUs, summing to 1.7 min.", "Its runs, timed or not, include those on the perfect crystal, and any on an element, but not those behind its hull of competing phases."]}}